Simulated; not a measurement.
{"formula": "Hf2Ni3Al5", "space_group": "Cmc2_1", "property": "plasma frequency and Fermi velocity", "method": {"name": "r²SCAN", "program": "The DFT code and BoltzTraP2 26.3.1", "known_error": "In our tests on 28 metals, its plasma frequencies missed the measured ones by 13% in the median and were mostly too high, most of all in the magnets Fe and FeSn, at 1.7 and 2.6 times the measured."}, "notes": ["BoltzTraP2 interpolated the bands from 2248 irreducible k-points. The sums over the Fermi surface are at 300 K, without spin–orbit coupling. The plasma frequency is Drude's, unscreened. All electrons are taken to have one mean free path λ, which isn't calculated. Correlations that make electrons heavier are left out."], "values": {"plasma_frequency_eV": 3.26, "rms_fermi_velocity_1e5_m_per_s": 4.04, "resistivity_times_mean_free_path_1e-16_ohm_m2": 19.6, "lowest_plasma_frequency_eV": 1.52, "highest_plasma_frequency_eV": 4.81, "resistivity_times_mean_free_path_along_best_axis_1e-16_ohm_m2": 9.49, "resistivity_times_mean_free_path_along_worst_axis_1e-16_ohm_m2": 76.3}, "structure": {"cell": {"a": 3.982, "b": 23.62, "c": 6.316}, "sites": [["Hf", "4a", 0, 0.0217, 0], ["Hf", "4a", 0, 0.3271, 0.043], ["Ni", "4a", 0, 0.1084, 0.7481], ["Ni", "4a", 0, 0.2737, 0.5552], ["Ni", "4a", 0, 0.4532, 0.7774], ["Al", "4a", 0, 0.0975, 0.3638], ["Al", "4a", 0, 0.2076, 0.8459], ["Al", "4a", 0, 0.2127, 0.2562], ["Al", "4a", 0, 0.3753, 0.5157], ["Al", "4a", 0, 0.4466, 0.1673]], "relaxed_in": "r²SCAN", "starting_structure": "a calculated one from the Alexandria database"}, "ground_state": {"method": "r²SCAN", "program": "dft", "energy_above_hull_meV_per_atom": 53, "magnetic_order": "none"}, "notes_on_the_results": {"notes": ["The plasma frequency is 4.81 eV along a, 2.52 along c and 1.52 along b, with a root mean square of 3.26. On their own k-mesh, these sums have 0.37 states per eV and atom at the Fermi level.", "The resistivity times λ is 9.49 × 10⁻¹⁶ Ω m² along a, 29.1 along c and 76.3 along b, with a harmonic mean of 19.6."]}, "run_times": {"this_property": ["r²SCAN single point with band energies, 11 runs (20 atoms, 160 k-points): from 28 s (bands at 68 k-points) to 92 s (bands at 864 k-points) on 16 vCPUs (AMD EPYC), summing to 13 min.", "BoltzTraP2, band interpolation and Boltzmann transport, 5 runs (20 atoms, 10 bands): from 4 s (68 irreducible k-points) to 39 s (2,248 irreducible k-points) on 4 vCPUs (AMD EPYC), summing to 60 s.", "Together these used 3.6 vCPU-hours."]}}